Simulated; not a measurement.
{"film": "amorphous In–Zn oxide (In:Zn = 1:3)", "defect": "an oxygen vacancy", "method": "Plane-wave PAW DFT in VASP 6.6.1, with the potentials In_d, Ga_d_GW, Zn, O and H, at 450 eV, in a periodic amorphous cell of about 72 metal atoms, made self-consistent at the one k-point (¼, ¼, ¼). Each run begins with a rough one in PBEsol, which in a charged cell gives a BRMIX warning, as it starts from neutral atoms. Every run is a single point at a structure that r²SCAN relaxed in our DFT code, in a cell that a learned potential had quenched. A defect's structure is a minimum from a search about one site. It needn't be the lowest there, nor its charge the stable one. The cell has one defect for about 100 O, and a uniform background cancels any charge. Its O are matched to the perfect film's by the least movement, which also names any vacant site, and a distance from the defect is from the nearest of that site and its H. The O K edge is the absorption of X-rays by one O's 1s electron, in the dipole approximation, as the mean of three polarisations. The cell is made self-consistent, without spin, with a whole 1s electron or half of one taken from that O and from the cell, in the meta-GGA r²SCAN or LAK. With that density held, the empty levels are found at four special k-points. A line's energy is its level, plus the cost in total energy of the whole hole in the same functional, plus one constant for each method, which puts crystalline ZnO's highest peak at 537.6 eV, the median of seven published spectra, which span 1.1 eV. Lines are Gaussians, 1 eV wide at half height, and there are no vibrations or excitations of a second electron. Everything is for 528 to 548 eV. The edge is where the cross-section first reaches 0.25 Mb, the mean energy is weighted by it, and a peak is a maximum that stands out by 3% of the highest. An initial-state shift is the depth of r²SCAN's 1s level with no hole, less the mean in the perfect cell. For that, the levels of the half of the atoms that lie furthest from the defect are aligned with the perfect cell's. The O is the hydroxyl's, or at a vacancy the one within 4 Å whose level the vacancy changes most, up or down. It's compared with the O at the same site of the perfect film. A film's spectrum would be the mean over all its O. The initial-state shifts aren't corrected for the charged defect's periodic images or background. In, Ga and Zn count as bonded to O within 2.65, 2.35 and 2.5 Å, and to H within 2.45, 2.2 and 2.25, and H to O within 1.3.", "film's_making": "The film is modelled by 7 cubic, periodic and stoichiometric cells of 153 atoms, with no surface and no hydrogen of their own. A learned potential cooled each from a melt, at 30 K/ps from 1,900 to 700 K, at no pressure. Most compositions were cooled more slowly, but those like this one then tend to crystallise. 3 more of this film's cells were dropped for beginning to crystallise. r²SCAN relaxed the cells to zero pressure, though a cube keeps a shear stress of about 1 GPa, and aged them: it put a vacancy (neutral, and +2) or a proton at each O, or a hydride beside each metal atom, relaxed, undid that and relaxed again, and kept any form that was over 0.04 eV lower with no O–O or metal–metal bond. A wider search can still find lower ones. A sputtered or ALD film isn't made so, and its structure may differ.", "known_errors": "At three sites in r²SCAN with a whole hole, a 3×3×3 mesh in place of the four k-points changed the cross-section by 1% on average, and moved the edge and peaks by at most 0.1 eV, though a faint peak can come or go. No larger cell was tried, and no second code has repeated a spectrum.", "lab_check": "Six measured peaks of crystalline β-Ga₂O₃, In₂O₃ and Mg(OH)₂ were compared with our nearest ones. On the scale that we had fixed beforehand, from the highest peaks of ZnO and MgO, r²SCAN's with a whole hole were 1.0 eV off on average, or 30% of the peaks' spacing, which misses our bar of 15%. That matched different peaks of MgO, so after seeing the spectra we set the scale here on ZnO alone. On it the miss is 0.5 eV (15%) with a whole hole in either functional, which is no fresh test. Half a hole does as well on the oxides, but gives no separate first peak in the hydroxide. The heights weren't checked, and we found no measured spectrum of a film like these or of a defect.", "series": "O K edges: oxygen vacancies in amorphous In–Zn oxide (In:Zn = 1:3)", "cell": {"name": "cell 2, site 130", "atoms_with_no_defect": "In18 Zn54 O81", "side_Å": 12.27, "film's_density_g/cm³": 6.03}, "charge": "+2", "metals_about_the_vacant_site_in_the_perfect_film": "In2Zn2", "atoms_within_4_Å_of_the_defect_or_described_below,_by_their_numbers_in_this_cell,_xyz_in_Å": "the vacant site: 0.00 0.00 0.00; In 14: -0.92 0.26 1.98; Zn 38: 0.21 2.33 -0.77; Zn 33: 2.31 0.58 0.72; O 145: 0.97 1.10 2.06; O 127: -0.60 -1.89 1.72; O 84: 0.90 -0.05 -2.47; In 3: -0.27 -1.75 -1.98; O 107: -1.00 2.40 0.70; O 101: 1.49 -2.42 -0.75; O 150: 2.07 2.26 -0.33; In 13: 1.33 -2.61 1.36; O 112: -1.80 -2.61 -0.89; O 130: -2.91 0.70 1.62; O 118: 2.72 -1.05 1.78; Zn 44: -2.83 2.08 0.11; O 139: -3.19 0.80 -1.35; O 81: -0.42 2.63 -2.48; O 121: 3.62 0.13 -0.76; Zn 40: -2.21 -2.79 1.06; O 104: -1.66 -0.83 -3.41; In 7: -0.53 0.96 -3.74; In 16: 0.67 3.15 2.24; Zn 37: 3.41 -1.86 -0.72", "O": "atom 150", "is": "the most changed O within 4 Å", "neighbours_(and_how_many_O_each_metal_has)": "Zn at 1.91 Å (3 O), Zn at 2.00 Å (4 O), Zn at 2.01 Å (4 O), In at 2.14 Å (5 O)", "from_the_defect_Å": 3.08, "in_the_perfect_film": "Zn at 1.96 Å (4 O), Zn at 1.99 Å (4 O), Zn at 2.06 Å (5 O), In at 2.12 Å (5 O)", "moved_from_there_Å": 0.05, "initial-state_shift_in_r²SCAN_eV": 0.49, "of_which_the_change_from_the_perfect_film_eV": 0.47, "absorption_in_the_perfect_film": {"cross-section_in_Mb_at_every_0.5_eV_from_528_eV": {"r²SCAN, whole hole": "0.00 0.00 0.00 0.00 0.00 0.02 0.06 0.19 0.41 0.58 0.67 0.74 0.81 0.87 0.94 0.94 0.82 0.69 0.61 0.57 0.57 0.57 0.59 0.62 0.69 0.71 0.65 0.59 0.56 0.52 0.48 0.43 0.36 0.32 0.33 0.33 0.31 0.31 0.32 0.32 0.31", "r²SCAN, half a hole": "0.00 0.00 0.00 0.00 0.02 0.05 0.13 0.28 0.45 0.61 0.72 0.73 0.76 0.85 0.93 0.99 0.99 0.88 0.78 0.74 0.69 0.65 0.67 0.78 0.87 0.85 0.76 0.72 0.71 0.69 0.62 0.51 0.44 0.42 0.42 0.38 0.37 0.37 0.37 0.35 0.36", "LAK, whole hole": "0.00 0.00 0.00 0.00 0.00 0.02 0.08 0.21 0.43 0.58 0.67 0.75 0.81 0.84 0.91 0.89 0.77 0.65 0.57 0.54 0.54 0.55 0.57 0.60 0.67 0.68 0.63 0.57 0.54 0.50 0.46 0.41 0.35 0.32 0.32 0.33 0.31 0.30 0.31 0.31 0.31"}, "peaks_in_eV_(and_Mb)": {"r²SCAN, whole hole": "535.2 (0.96), 540.3 (0.71)", "r²SCAN, half a hole": "535.7 (1.01), 540.1 (0.88)", "LAK, whole hole": "535.2 (0.92), 540.3 (0.69)"}, "edge_eV": {"r²SCAN, whole hole": 531.66, "r²SCAN, half a hole": 531.41, "LAK, whole hole": 531.59}, "mean_energy_eV": {"r²SCAN, whole hole": 538.59, "r²SCAN, half a hole": 538.76, "LAK, whole hole": 538.55}}, "absorption_with_the_defect": {"cross-section_in_Mb_at_every_0.5_eV_from_528_eV": {"r²SCAN, whole hole": "0.00 0.00 0.00 0.00 0.00 0.01 0.03 0.11 0.31 0.58 0.79 1.01 1.07 0.92 0.82 0.75 0.66 0.60 0.59 0.57 0.56 0.57 0.57 0.55 0.56 0.61 0.61 0.60 0.62 0.58 0.54 0.50 0.45 0.39 0.34 0.33 0.33 0.33 0.34 0.35 0.32", "r²SCAN, half a hole": "0.00 0.00 0.00 0.00 0.01 0.03 0.08 0.20 0.38 0.56 0.80 1.03 1.06 0.97 0.90 0.88 0.83 0.77 0.72 0.68 0.67 0.68 0.65 0.65 0.70 0.70 0.67 0.71 0.74 0.73 0.68 0.63 0.54 0.46 0.42 0.41 0.40 0.40 0.41 0.37 0.32", "LAK, whole hole": "0.00 0.00 0.00 0.00 0.00 0.01 0.04 0.14 0.37 0.61 0.81 1.03 1.03 0.86 0.77 0.70 0.61 0.57 0.55 0.53 0.53 0.55 0.55 0.53 0.54 0.58 0.59 0.59 0.59 0.55 0.51 0.48 0.44 0.38 0.34 0.32 0.32 0.32 0.33 0.33 0.32"}, "peaks_in_eV_(and_Mb)": {"r²SCAN, whole hole": "533.8 (1.08), 541.9 (0.62)", "r²SCAN, half a hole": "533.8 (1.07), 540.2 (0.71), 542.1 (0.74)", "LAK, whole hole": "533.7 (1.07), 541.8 (0.60)"}, "edge_eV": {"r²SCAN, whole hole": 531.87, "r²SCAN, half a hole": 531.65, "LAK, whole hole": 531.77}, "mean_energy_eV": {"r²SCAN, whole hole": 538.69, "r²SCAN, half a hole": 538.83, "LAK, whole hole": 538.63}}, "change_from_the_perfect_film_eV": {"edge": {"r²SCAN, whole hole": 0.22, "r²SCAN, half a hole": 0.23, "LAK, whole hole": 0.17}, "mean energy": {"r²SCAN, whole hole": 0.1, "r²SCAN, half a hole": 0.07, "LAK, whole hole": 0.08}}, "run_times": ["r²SCAN ground state, with core levels and field gradients, in VASP, 2 runs (152 to 153 atoms): 330 to 553 s each on 16 vCPUs (AMD EPYC, Intel Xeon).", "r²SCAN single point with a core hole, and its absorption at that density, in VASP, 2 runs (152 to 153 atoms): 1,225 to 1,514 s each on 16 vCPUs (AMD EPYC).", "r²SCAN single point with half a core hole, and its absorption at that density, in VASP, 2 runs (152 to 153 atoms): 1,222 to 1,309 s each on 16 vCPUs (AMD EPYC).", "LAK single point with a core hole, and its absorption at that density, in VASP, 2 runs (152 to 153 atoms): 1,220 to 1,643 s each on 16 vCPUs (AMD EPYC, Intel Xeon).", "LAK ground state, with core levels and field gradients, in VASP, 2 runs (152 to 153 atoms): 420 to 454 s each on 16 vCPUs (Intel Xeon)."]}